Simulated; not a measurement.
{"formula": "Cu2BeSiS4", "space_group": "I-42m", "property": "point defect", "of": {"defect": "S vacancy"}, "method": {"name": "r²SCAN supercell at one k-point, searched from several starting structures in PBEsol, corrected for its size, and set against HSE06's band edges", "program": "VASP 6.6.1, with our DFT code for the band edges and the permittivity, and pydefect 0.10.1 for the correction", "known_error": "Seven anion vacancies' levels were 0.6 eV from measured ones on average; formation energies were 0.5 eV off for Schottky and Frenkel pairs, nearly all in halides, and a like calculation of neutral oxygen vacancies was 0.8 eV off."}, "notes": ["Charges from +2 to −2 were calculated, in a supercell of 48 atoms whose images lie 9.5 Å apart. There, at one mean-value k-point, away from Γ, VASP relaxed 14 defect structures with PBEsol, and then, with r²SCAN, the best at each charge that the defect held. A relaxation stops, often at its first step in the second functional, once it is predicted to gain under 4 meV more in the first or 8 meV in the second, and that gain is counted. One that runs out of steps may have up to 50 meV left. The size correction (after Kumagai and Oba) uses a static permittivity of 8.3 to 8.8 by axis.", "The remaining notes are on the crystal's structure and ground state.", "r²SCAN puts Cu's and Ag's filled d levels too high, so such a compound's gap is typically 0.6 to 1.1 eV too narrow, and can close."], "caution": "Some of these results are doubtful; see the notes after them.", "structure": {"cell": {"a": 5.005, "c": 10.596}, "sites": [["Cu", "4d", 0, 0.5, 0.25], ["Be", "2a", 0, 0, 0], ["Si", "2b", 0, 0, 0.5], ["S", "8i", 0.2493, 0.2493, 0.1158]], "relaxed_in": "r²SCAN", "starting_structure": "a calculated one, made by putting other elements into a structure from the Materials Project or the Crystallography Open Database and relaxing it with the learned potential PET-OMat"}, "values": {"host_band_gap_eV": 2.71, "stable_charges": [2, 0, -1, -2], "transition_levels": [{"charges": "+2/0", "above_valence_band_eV": 0.07, "below_conduction_band_eV": 2.64}, {"charges": "0/-1", "above_valence_band_eV": 1.76, "below_conduction_band_eV": 0.95}, {"charges": "-1/-2", "above_valence_band_eV": 2.08, "below_conduction_band_eV": 0.63}], "formation_energy_with_fermi_level_at_valence_band_top_eV": {"+2": 1.71, "+1": 2.51, "0": 1.85, "-1": 3.61, "-2": 5.69}, "formation_energy_with_fermi_level_in_mid_gap_eV": 1.85, "growth_for_these_energies": {"favours_the_defect": "most", "chemical_potentials_from_elements_at_0_K_eV": {"S": -1.0}, "in_equilibrium_with": ["the phases into which the crystal would decompose, in its place", "solid Cu₄Si from our own calculations", "solid SiS₂ from the Materials Project", "solid Cu₅Si₂S₇ (structure by analogy)"]}, "unpaired_electrons": {"+2": 0, "0": 0, "-1": 1, "-2": 0}, "capture_of_a_carrier": {"charge_before": -1, "captures": "hole", "zero_phonon_line_eV": 1.76, "relaxation_energy_eV": 0.68, "mean_phonon_energy_meV": 22, "huang_rhys_factor": 30.5, "classical_barrier_to_nonradiative_capture_eV": 0.44, "emission_peak_if_radiative_eV": 1.09, "emission_width_at_300_K_eV": 0.45}}, "ground_state": {"method": "r²SCAN", "program": "our DFT code", "energy_above_hull_meV_per_atom": 35, "magnetic_order": "none"}, "notes_on_the_results": {"notes": ["Aligned by the mean electrostatic potential, HSE06's valence-band top lies 0.72 eV below r²SCAN's, and its conduction-band bottom 0.12 eV above r²SCAN's, whose gap is 1.88 eV with the supercell's settings. Unless it is said below, a deep level stays put while those edges move, so its depth changes by that edge's shift.", "The level (+2/0) takes more than one electron at once (negative U), and there the charge +1 lies 0.73 eV higher.", "At a charge of +2, one Si atom nearby moves 1.0 Å away from the site, and then has 3 S at 2.11 Å. At a charge of 0, its nearest Be (at first 2.15 Å away) moves about 0.6 Å outwards, its nearest Si (at first 2.16 Å away) moves about 0.35 Å inwards, and its 2 nearest Cu (at first 2.27 Å away) move about 0.65 Å inwards. At a charge of −1, with one unpaired electron and 63% of the atoms' spin on one Be, two Cu and one Si, one Cu atom nearby moves 1.4 Å towards the site, and then has 1 Cu at 2.27 Å, 1 S at 2.28 Å, 1 Si at 2.43 Å and 1 Be at 2.47 Å, while one other Cu atom moves 1.3 Å towards the site. At a charge of −2, one Cu atom nearby moves 1.5 Å towards the site, and then has 1 Cu at 2.23 Å, 1 S at 2.25 Å, 1 Be at 2.33 Å and 1 Si at 2.41 Å, while one other Cu atom moves 1.5 Å towards the site.", "These energies put the crystal 20 meV per atom above its competing phases of other formulas, which is within the functional's error, so it is taken as level with them, which narrows the chemical potentials' range or fixes them.", "At a charge of −1 the defect can capture a hole from the valence-band top, which frees 1.76 eV. The atoms then move, by 9.8 amu^½ Å in mass-weighted distance, and give 0.68 eV to phonons, so the emission peaks at 1.09 eV. Of that relaxation, 0.06 eV is the correction for the cell's size, mostly for the ions' polarisation beyond it. The motion and its forces are only those within the cell. By the forces that set off that motion, the phonons' mean energy is 22 meV, and so the Huang–Rhys factor is 30. That makes the band 0.29 eV wide at half its height in the cold, and 0.45 eV at 300 K. The two states' parabolas cross 0.44 eV up, which is the classical barrier to capture without light. Any error in HSE06's gap passes into these energies. Stiff modes rule the phonons' mean energy, so the Huang–Rhys factor is a lower bound. In our tests in GaN, this method's emission peaks were 0.15 to 0.9 eV too low.", "That near the valence-band top, and at so high a charge, (+2/0) may not lie in the gap at all, given the error of the correction for the cell's size.", "The level (+2/0) lies inside r²SCAN's own valence band, and would leave the gap if it moved with that edge to HSE06's. Only the nearest neighbours are listed, so longer bonds may be left out. HSE06 often makes so wide a gap too narrow, by a few tenths of an eV or, in the widest, by over 2 eV, so levels may lie further from one edge or both than is given, and one just inside the true gap may be missed. The edges' error also passes into the formation energies of charged states, and of those with a shallow or localised carrier.", "The remaining notes are on the crystal's structure and ground state.", "The crystal lies 35 meV per atom above another structure of this formula, one from our own calculations in space group I-4."]}, "run_times": {"this_property": ["Our DFT code, r²SCAN single point (8 atoms, 75 k-points): 7 s on 4 vCPUs (AMD EPYC).", "Our DFT code, HSE06 single point with band energies (8 atoms, 75 k-points, bands at 4 k-points): 46 s on 16 vCPUs (AMD EPYC).", "Our DFT code, r²SCAN single point with band energies (8 atoms, 147 k-points, bands at 4 k-points): 11 s on 4 vCPUs (AMD EPYC).", "Our DFT code, r²SCAN DFPT Γ-point phonons, permittivity and Born charges with their ground state (8 atoms, 128 k-points, further k-points of its own for the field's response): 20 s on 16 vCPUs (AMD EPYC).", "pydefect, finite-size charge corrections, 15 runs: 1 to 2 s each on 4 vCPUs, summing to 29 s.", "Its runs, timed or not, include those on the perfect crystal, and any on an element, but not those behind its hull of competing phases."]}}